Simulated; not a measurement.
{"property": "hyperfine couplings of a paramagnetic defect, as ESR and ENDOR would see them", "host": "β-Si₃N₄", "formula": "Si3N4", "defect": "Mg on a site of Si next to Si on a site of N", "symbol": "Mg_Si–Si_N", "charge": -2, "spin_S": "1/2", "lies_on": "site 2 of N's 2 kinds (3 Si at a mean 1.74 Å in the crystal)", "method": "Every coupling is calculated by DFT, and not measured, in the plane-wave PAW program VASP 6.6.1 (a patched build), with the tensors as in Szász, Hornos, Marsman and Gali (Phys. Rev. B 88, 075202). Each is under its method's name: the screened hybrid HSE06; DD-PBE0, an unscreened hybrid with a share of 1/ε∞ = 0.248 of exact exchange (with ε∞ from r²SCAN in our DFT code); the meta-GGA r²SCAN; or the GGA PBEsol. With less exact exchange a trapped carrier tends to spread further. The cell has 168 sites, on r²SCAN's lattice from our DFT code, with the Γ point alone, a cutoff of 405 eV and the PAW files Mg_pv, N and Si_GW. The starting structure and the spin came from an earlier search over sites, shapes and spins, in r²SCAN and HSE06 in our DFT code. HSE06 relaxed it at that spin, aiming at forces under 0.05 eV/Å. Each method was then made self-consistent at that one structure and spin, from HSE06's orbitals. The contact term includes VASP's perturbative term for the core's polarisation at N, which VASP finds with a GGA's potential in every method. It leaves out the frozen core's polarisation at Mg and Si. The calculation is scalar-relativistic, with no spin–orbit coupling, and so has no g shift and no orbital term. It has no vibrations either. Nuclear spins, moments and abundances are from EasySpin's table, after Stone (IAEA INDC(NDS)-0658 and 0650).", "lab_check": "For nuclei other than transition-metal guests' own, the method passed its check against 73 measured couplings of 45 centres: HSE06's median error in a coupling's size was 7%, with 65 within 30%. DD-PBE0's was 7%, r²SCAN's 10% and PBEsol's 19%. HSE06's median error in 16 measured quadrupole couplings' sizes was 8%, and 58 of 71 centres had the point group of their source's model. Signs weren't checked, and many of the measured values were read from abstracts or from others' tables. Another 8 measured centres have no finished calculation.", "known_error": "In tests in HSE06 on a few centres, the largest coupling of the atom with the most spin changed by up to 7% in a cell twice as large (5 centres, in SiC, AlN, Si₃N₄ and HfO₂), by up to 3% with a higher cutoff and finer grids (9 centres), and by under 1% when relaxed further (10). In the first two of those tests, weaker couplings changed by up to 11% and 6%. All of those were at the Γ point. For five more centres in smaller cells of InGaZnO₄, In₂O₃ and ZnO, three of them at a mean-value point, the higher cutoff and finer grids changed none by over 4%. In narrower gaps the spin reaches further, and the errors are larger: for Se⁺ in Si, in PBEsol, 512 sites on a mesh changed the nearest Si's coupling by about 20%, and a weaker one by over a factor of two. Each PAW file was tested on a few small radicals or free ions, against all-electron X2C in PySCF in the same functional, with the coupling's operator by our own code. Each isotope below has VASP's error in a for the worst test with s-like spin, and for the worst with pure p or d spin, whose a comes from polarisation alone, where there was such a test. Those errors are percentages of the all-electron HSE06 value, and a positive one lies on the side away from zero. With p or d spin, much of r²SCAN's and PBEsol's difference from HSE06 in a is this error in the core's treatment, so b and the atoms' spins compare the functionals more fairly. The field gradients weren't tested in that way. Quadrupole couplings of B, Zn, Ga, Ge and In may be somewhat off. Searching 61 defects again, with three times the random moves, found a lower state at 7 of their 183 stable charges (4%).", "definitions": "Couplings are for H = S·A·I, with the state's whole spin S, and include the sign of the isotope's magnetic moment. The isotropic part a is the contact term. The axial part b is half of the dipolar principal value of largest size, so an axial tensor has a + 2b along its axis and a − b across it. At g = 2, 28.0 MHz splits a line by 1 mT. Vzz is the electric field gradient's principal value of largest size, and η is |Vxx − Vyy|/|Vzz|. In the methods other than HSE06, b and Vzz are from the principal values whose axes lie nearest to HSE06's. An atom's spin is the net spin, in electrons, of all the space that is nearer to it than to any other atom, so a vacancy's is shared among its neighbours. The parts by angular momentum are those within its PAW sphere, which misses much of a diffuse orbital and can take in some of a neighbour's. Places are in Å from the defect's middle. They and the axes are in the Cartesian frame of the primitive cell below. A small v is a vacancy.", "structure_in_HSE06": {"in_words": "One Si lies between the sites, with 3 Si at 2.21 to 2.83 Å, 1 Mg at 2.46 Å and 4 N at 2.79 to 2.83 Å. One Mg lies 0.75 Å from a 4-fold site of Si, with 4 N at 1.89 to 2.29 Å and 1 Si at 2.46 Å. A 3-fold site of N is empty, 1.16 Å from the Si and 2.48 Å from the Mg. Those two atoms are 2.46 Å apart. A host's atom between the sites, with an empty site beside it, has sometimes just swung aside, with its bonds whole.", "atoms_as_element_x_y_z_spin": ["Si 0.70 0.69 0.00 0.47", "Mg -0.25 -1.58 0.00 0.11", "Si -0.43 1.82 -1.53 0.03", "Si -0.43 1.83 1.53 0.03", "N -2.14 -1.65 -0.01 0.02", "N 0.65 -1.51 1.72 0.05", "N 0.65 -1.51 -1.72 0.05", "N -0.48 -3.86 0.00 0.00"]}, "spin_on_all_atoms_by_element": {"HSE06": {"Mg": 0.11, "N": 0.28, "Si": 0.61}, "DD-PBE0": {"Mg": 0.11, "N": 0.28, "Si": 0.61}, "r²SCAN": {"Mg": 0.1, "N": 0.29, "Si": 0.6}, "PBEsol": {"Mg": 0.1, "N": 0.31, "Si": 0.59}}, "isotopes": {"²⁹Si": {"I": "1/2", "γ/2π_MHz/T": -8.465, "natural_abundance_percent": 4.6832, "tests_on_radicals": {"with s-like spin": {"all_electron_a_in_HSE06_MHz": -416, "VASP's_error_percent": {"HSE06": 1, "r²SCAN": -5, "PBEsol": 2}}, "with pure p spin": {"all_electron_a_in_HSE06_MHz": -145, "VASP's_error_percent": {"HSE06": 3, "r²SCAN": -15, "PBEsol": 8}}, "VASP's_error_in_b_in_HSE06_percent": -1}}, "²⁵Mg": {"I": "5/2", "γ/2π_MHz/T": -2.608, "Q_barn": 0.199, "natural_abundance_percent": 10.0, "tests_on_radicals": {"with s-like spin": {"all_electron_a_in_HSE06_MHz": -177, "VASP's_error_percent": {"HSE06": 0, "r²SCAN": -6, "PBEsol": 0}}, "VASP's_error_in_b_in_HSE06_percent": 1}}, "¹⁴N": {"I": "1", "γ/2π_MHz/T": 3.078, "Q_barn": 0.02044, "natural_abundance_percent": 99.632, "tests_on_radicals": {"with s-like spin": {"all_electron_a_in_HSE06_MHz": 127, "VASP's_error_percent": {"HSE06": 2, "r²SCAN": 13, "PBEsol": 5}}, "with pure p spin": {"all_electron_a_in_HSE06_MHz": 26.2, "VASP's_error_percent": {"HSE06": 6, "r²SCAN": 67, "PBEsol": 22}}, "VASP's_error_in_b_in_HSE06_percent": 3}}}, "about_the_shells": "No symmetry was imposed on the runs. The approximate point group has those of the crystal's operations that keep the nearby atoms within 0.07 Å (0.2 Å in a flexible network, if its bonds match), and the main spins and their couplings within 15%, in HSE06 or on a mesh if one was run. Spins and tensors are averaged over it, since the supercell and its k-point often have less symmetry than the defect. Where they split like nuclei by more than that, the group found is too low. A shell is the nuclei of one element that lie about as far from the defect's middle and whose principal values match within about 5% of the largest, by symmetry or by chance. Its values are their mean, and its place, neighbours and axis are those of one of them. Only the defect's own atoms, those with the most spin and the most strongly coupled are given, and none that lies nearly as close to the defect's image in the next cell. The values are for one frozen structure, whose spin can be gathered on fewer atoms than ESR finds. A real centre that hops or tunnels between like distortions shows their average, and one on another of the host's sites may differ.", "approximate_point_group": "Cs", "shells": [{"nucleus": "²⁹Si", "count": 1, "role": "the defect's own and the one with the most spin in HSE06", "place_Å": "0.70 0.69 0.00", "neighbours": "2 Si at 2.21 Å and 1 Mg at 2.46 Å", "spin_on_each_atom": {"HSE06": 0.473, "DD-PBE0": 0.473, "r²SCAN": 0.462, "PBEsol": 0.432}, "spin_in_its_sphere_in_HSE06": {"s": 0.01, "p": 0.212, "d": 0.006}, "isotropic_a_MHz": {"HSE06": -51.3, "DD-PBE0": -50.0, "r²SCAN": -69.6}, "axial_b_MHz": {"HSE06": -72.1, "DD-PBE0": -72.1, "r²SCAN": -71.5, "PBEsol": -65.3}, "principal_values_in_HSE06_MHz": [-195, 22.6, 18.9], "axis_of_b_in_HSE06": "0.41 0.91 0.00"}, {"nucleus": "²⁵Mg", "count": 1, "role": "the defect's own", "place_Å": "-0.25 -1.58 0.00", "from_the_nearest_atom_with_the_most_spin_Å": 2.46, "neighbours": "4 N at 1.89 to 2.29 Å and 1 Si at 2.46 Å", "spin_on_each_atom": {"HSE06": 0.108, "DD-PBE0": 0.108, "r²SCAN": 0.105, "PBEsol": 0.099}, "spin_in_its_sphere_in_HSE06": {"s": 0.004, "p": 0.013, "d": 0.009}, "isotropic_a_MHz": {"HSE06": -8.61, "DD-PBE0": -8.6, "r²SCAN": -8.44, "PBEsol": -8.69}, "axial_b_MHz": {"HSE06": -2.54, "DD-PBE0": -2.53, "r²SCAN": -2.62, "PBEsol": -2.26}, "principal_values_in_HSE06_MHz": [-13.7, -6.1, -6.03], "axis_of_b_in_HSE06": "0.14 0.99 0.00", "quadrupole_coupling_eQVzz/h_MHz": {"HSE06": 21.4, "DD-PBE0": 21.3, "r²SCAN": 21.5, "PBEsol": 20.1}, "η_in_HSE06": 0.01}, {"nucleus": "¹⁴N", "count": 2, "place_Å": "0.86 3.06 1.53", "from_the_nearest_atom_with_the_most_spin_Å": 2.83, "neighbours": "3 Si at 1.69 to 1.78 Å", "spin_on_each_atom": {"HSE06": 0.06, "DD-PBE0": 0.06, "r²SCAN": 0.063, "PBEsol": 0.062}, "spin_in_its_sphere_in_HSE06": {"s": 0.008, "p": 0.034}, "isotropic_a_MHz": {"HSE06": 23.5, "DD-PBE0": 23.5, "r²SCAN": 25.6, "PBEsol": 22.9}, "core's_part_of_a_in_HSE06_MHz": -2.31, "axial_b_MHz": {"HSE06": 2.85, "DD-PBE0": 2.85, "r²SCAN": 3.01, "PBEsol": 2.86}, "principal_values_in_HSE06_MHz": [29.2, 20.8, 20.5], "axis_of_b_in_HSE06": "0.00 0.82 0.57", "quadrupole_coupling_eQVzz/h_MHz": {"HSE06": -2.34, "DD-PBE0": -2.35, "r²SCAN": -2.3, "PBEsol": -2.14}, "η_in_HSE06": 0.43}, {"nucleus": "²⁹Si", "count": 2, "place_Å": "1.72 3.42 2.95", "from_the_nearest_atom_with_the_most_spin_Å": 4.14, "neighbours": "4 N at 1.69 to 1.74 Å", "spin_on_each_atom": {"HSE06": 0.009, "DD-PBE0": 0.009, "r²SCAN": 0.01, "PBEsol": 0.01}, "spin_in_its_sphere_in_HSE06": {"s": 0.002, "p": 0.004, "d": 0.002}, "isotropic_a_MHz": {"HSE06": -22.6, "DD-PBE0": -22.6, "r²SCAN": -25.6, "PBEsol": -28.1}, "axial_b_MHz": {"HSE06": -1.78, "DD-PBE0": -1.78, "r²SCAN": -1.94, "PBEsol": -1.9}, "principal_values_in_HSE06_MHz": [-26.2, -20.9, -20.8], "axis_of_b_in_HSE06": "0.72 -0.06 0.69"}, {"nucleus": "²⁹Si", "count": 2, "place_Å": "-0.43 1.83 1.53", "from_the_nearest_atom_with_the_most_spin_Å": 2.21, "neighbours": "3 N at 1.76 to 1.78 Å and 1 Si at 2.21 Å", "spin_on_each_atom": {"HSE06": 0.035, "DD-PBE0": 0.035, "r²SCAN": 0.034, "PBEsol": 0.038}, "spin_in_its_sphere_in_HSE06": {"s": -0.002, "p": -0.001, "d": 0.008}, "isotropic_a_MHz": {"HSE06": 22.1, "DD-PBE0": 22.2, "r²SCAN": 16.2, "PBEsol": 19.9}, "axial_b_MHz": {"HSE06": -2.55, "DD-PBE0": -2.55, "r²SCAN": -2.76, "PBEsol": -2.4}, "principal_values_in_HSE06_MHz": [25.8, 23.5, 17.0], "axis_of_b_in_HSE06": "-0.38 -0.20 0.90"}, {"nucleus": "¹⁴N", "count": 2, "place_Å": "0.65 -1.51 -1.72", "from_the_nearest_atom_with_the_most_spin_Å": 2.8, "neighbours": "2 Si at 1.65 to 1.66 Å and 1 Mg at 1.95 Å", "spin_on_each_atom": {"HSE06": 0.052, "DD-PBE0": 0.052, "r²SCAN": 0.054, "PBEsol": 0.055}, "spin_in_its_sphere_in_HSE06": {"s": 0.005, "p": 0.032}, "isotropic_a_MHz": {"HSE06": 13.8, "DD-PBE0": 13.8, "r²SCAN": 15.1, "PBEsol": 12.0}, "core's_part_of_a_in_HSE06_MHz": -2.28, "axial_b_MHz": {"HSE06": 2.63, "DD-PBE0": 2.63, "r²SCAN": 2.81, "PBEsol": 2.63}, "principal_values_in_HSE06_MHz": [19.1, 11.3, 11.2], "axis_of_b_in_HSE06": "-0.19 0.71 0.67", "quadrupole_coupling_eQVzz/h_MHz": {"HSE06": 1.48, "DD-PBE0": 1.49, "r²SCAN": 1.46, "PBEsol": 1.32}, "η_in_HSE06": 0.09}, {"nucleus": "²⁹Si", "count": 1, "place_Å": "1.66 3.36 0.00", "from_the_nearest_atom_with_the_most_spin_Å": 2.83, "neighbours": "4 N at 1.75 to 1.76 Å", "spin_on_each_atom": {"HSE06": 0.029, "DD-PBE0": 0.029, "r²SCAN": 0.028, "PBEsol": 0.03}, "spin_in_its_sphere_in_HSE06": {"s": -0.001, "d": 0.005}, "isotropic_a_MHz": {"HSE06": 10.3, "DD-PBE0": 10.4, "r²SCAN": 11.7, "PBEsol": 5.66}, "axial_b_MHz": {"HSE06": -1.3, "DD-PBE0": -1.29, "r²SCAN": -1.22, "PBEsol": -1.54}, "principal_values_in_HSE06_MHz": [11.7, 11.5, 7.67], "axis_of_b_in_HSE06": "0.34 0.94 0.00"}, {"nucleus": "¹⁴N", "count": 1, "place_Å": "-2.14 -1.65 -0.01", "from_the_nearest_atom_with_the_most_spin_Å": 3.68, "neighbours": "2 Si at 1.64 to 1.65 Å and 1 Mg at 1.89 Å", "spin_on_each_atom": {"HSE06": 0.016, "DD-PBE0": 0.016, "r²SCAN": 0.017, "PBEsol": 0.018}, "spin_in_its_sphere_in_HSE06": {"s": 0.002, "p": 0.008}, "isotropic_a_MHz": {"HSE06": 4.74, "DD-PBE0": 4.76, "r²SCAN": 5.25, "PBEsol": 4.42}, "core's_part_of_a_in_HSE06_MHz": -0.5, "axial_b_MHz": {"HSE06": 0.7, "DD-PBE0": 0.7, "r²SCAN": 0.77, "PBEsol": 0.72}, "principal_values_in_HSE06_MHz": [6.14, 4.04, 4.04], "axis_of_b_in_HSE06": "0.79 0.61 0.00", "quadrupole_coupling_eQVzz/h_MHz": {"HSE06": 1.68, "DD-PBE0": 1.69, "r²SCAN": 1.67, "PBEsol": 1.54}, "η_in_HSE06": 0.02}], "agreement_between_methods": {"about": "Each is against HSE06. The overlap is 1 − Σ|s − s′|/Σ(|s| + |s′|) over all atoms, and is 1 where their spins are the same. The counts and the mean are over the shells above that have a principal value of 5 MHz or more in HSE06, and the mean is of the changes' sizes, in the principal value whose axis lies nearest to that of HSE06's largest. DD-PBE0 has nearly HSE06's share of exact exchange in this host, so their agreement is little test.", "DD-PBE0": {"overlap_of_the_atoms'_spins": 1.0, "shells_with_the_same_sign_of_a": "8 of 8", "same_strongest_shell": true, "mean_change_in_the_largest_principal_value_percent": 0}, "r²SCAN": {"overlap_of_the_atoms'_spins": 0.98, "shells_with_the_same_sign_of_a": "8 of 8", "same_strongest_shell": true, "mean_change_in_the_largest_principal_value_percent": 10}, "PBEsol": {"overlap_of_the_atoms'_spins": 0.95, "shells_with_the_same_sign_of_a": "8 of 8", "same_strongest_shell": true, "mean_change_in_the_largest_principal_value_percent": 12}}, "host_crystal": {"space_group": "P6_3/m", "primitive_cell_Å": ["0.0000 0.0000 -2.9061", "3.8027 -6.5865 0.0000", "-7.6055 0.0000 0.0000"], "supercell_matrix": [[0, 2, 1], [0, 1, -1], [-4, -1, 0]], "nearest_image_Å": 13.2}, "run_times": ["a rough start in PBEsol or PBEsol+U, an HSE06 relaxation, and the couplings in HSE06 and then in the three other methods, in VASP (168 atoms): 1,757 s on 16 vCPUs (Intel Xeon)."]}